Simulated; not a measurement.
{"formula": "BaIrCl6", "space_group": "C2/c", "property": "refractive index and optical absorption", "method": {"name": "r²SCAN+rVV10 by independent particles, moved to HSE06's gap, without excitons, local fields, phonons or spin–orbit coupling", "program": "The DFT code (and the DFT code for the ground state's spin–orbit coupling)", "known_error": "We have no test on magnets, and in our tests on 54 other crystals with direct gaps over 1.2 eV, it missed the refractive index measured below the gap by 3% on average."}, "notes": ["Spin–orbit coupling, which is left out, may change the gap and this spectrum.", "The onsets share the error of HSE06's gap. In our one test on a magnet of a 4d or 5d metal HSE06's gap was about 2 eV wider than the measured one, and in 44 magnetic insulators of 3d metals it missed by 0.7 eV on average.", "The remaining notes are on the crystal's structure and ground state.", "The ground state's two gaps alone don't show whether spin–orbit coupling has inverted the bands.", "Without a U, the gap in r²SCAN+rVV10 of a compound with moments on an open d shell can be several times too narrow.", "The magnetic orders were compared without spin–orbit coupling, which is strong on Ir, and can change which is lowest.", "r²SCAN+rVV10 can choose the wrong magnetic order, or give one to a crystal that really has none."], "caution": "Some of these results are doubtful; see the notes after them.", "structure": {"cell": {"a": 9.436, "b": 8.256, "c": 10.804, "beta": 94.2}, "sites": [["Ba", "4e", 0, 0.5185, 0.25], ["Ir", "4c", 0.25, 0.25, 0], ["Cl", "8f", 0.0219, 0.1797, 0.9304], ["Cl", "8f", 0.187, 0.478, 0.5086], ["Cl", "8f", 0.1954, 0.2079, 0.2076]], "relaxed_in": "r²SCAN+rVV10", "starting_structure": "a calculated one from the Alexandria database"}, "values": {"refractive_index_at_long_wavelengths": 2.35, "electronic_permittivity": 5.59, "refractive_index_at_589_nm": 1.44, "refractive_index_at_589_nm_by_polarisation": {"at 3° from a": 1.08, "along b": 1.26, "nearly perpendicular to the ab plane": 1.98}, "birefringence_at_long_wavelengths": 0.591, "birefringence_at_589_nm": 0.9, "abbe_number": null, "onset_of_direct_absorption_at_1_per_μm_eV": 1.25, "onset_above_band_gap_eV": 0.0, "onset_of_direct_absorption_at_10_per_μm_eV": 1.28, "direct_absorption_at_589_nm_per_μm": 11, "efficiency_of_an_ideal_solar_cell_0.5_μm_thick_by_direct_absorption_percent": 30.4}, "ground_state": {"method": "r²SCAN+rVV10", "program": "The DFT code, and the DFT code for spin–orbit coupling, in r²SCAN's locally collinear form", "energy_above_hull_meV_per_atom": 0, "magnetic_order": "antiferromagnetic"}, "notes_on_the_results": {"notes": ["Every transition is moved up by 1.01 eV, which makes the least direct gap 1.25 eV, as in HSE06. That is also its band gap.", "The transition across r²SCAN+rVV10's least direct gap is weak: its Kane energy 2|p|²/m is 0.04 eV, as a mean over polarisations. That is summed over the 4 transitions within about 0.03 eV of the lowest. No transition at that point up to 3.0 eV higher has a mean Kane energy of 1 eV. But absorption is strong just above that gap, so the transition across the least direct gap doesn't describe the edge.", "The polarisations' onsets lie close together: their spread, from where one reaches 1 per μm to where all do, is 0.03 eV.", "Up to 8 eV, the mean ε₂, smoothed by 0.1 eV, has 5 peaks, of which the lowest in energy and the most prominent are 7.9 at 1.4 eV, 2.4 at 2.6 eV, 3.7 at 5.5 eV and 5.6 at 7.3 eV.", "Light of 589 nm lies above the direct gap, so the index there is the real part of a complex one, which we haven't tested and which can change fast with the wavelength. The mean index doesn't rise from 656 nm to 486, where it is 2.16 and 2.07, so it has no Abbe number.", "The mean indices, the absorption, its onsets and the efficiency are from n and k averaged over the three principal polarisations, whose permittivities are the eigenvalues of the complex tensor. The electronic permittivity is the mean of those eigenvalues in the static limit, and so needn't be the mean index squared. At 589 nm the three polarisations have indices of 1.08, 1.26 and 1.98, and coefficients 4πk/λ of 21, 13 and 0.41 per μm. Where the polarisations differ much, a real film or powder can be far from their mean, depending on its grains' size and orientation.", "Sunlight (AM1.5G) offers 37.4 mA/cm² above the band gap of 1.25 eV, of which a film 500 nm thick on a mirror, with no reflection at its front, absorbs 34.5. With only the radiative loss of a perfect absorber with that gap, a film's efficiency would be 30.4%. That is as uncertain as the absorption near the edge.", "The shift exceeds the gap that it corrects, so the strength of the absorption near the edge is uncertain. Where that absorption is strong, the index is uncertain too, even at long wavelengths. In a magnet one shift for all transitions is crude, and those within an ion's own shell, which colour many such crystals, are missing. If p, d or f levels of Ir form a band edge, spin–orbit coupling mixes them, which can brighten a weak or forbidden transition, though not one that parity forbids.", "The remaining notes are on the crystal's structure and ground state.", "Spin–orbit coupling takes the ground state's largest spin moment from 0.49 to 0.09 μB.", "The two runs' gaps are 0.45 eV with the coupling and 0.25 eV without it. The gap with the coupling is given as it stands, so its difference from the ground state's own gap includes the change of PAW data. With the coupling, single spins ended up to 20° from their starting order and axis, so its changes include that.", "With spin–orbit coupling, Ir's spin density can point many ways within each atom, and r²SCAN has no unique form for that. The run with it takes the locally collinear form, which follows the spin's direction at each point. The gap and Ir's spin can depend strongly on that choice, and on the code. The projected form, which is the DFT code's default and takes only the spin along one axis, tends to give narrower gaps, and the multicollinear form wider ones. None is known to be the most accurate."]}, "run_times": {"this_property": ["HSE06 single point with band energies (64 atoms, 2 k-points, bands at 3 k-points, spin-polarised): 4.6 min on 32 vCPUs (Intel Xeon).", "r²SCAN+rVV10 single point with independent-particle optics (64 atoms, 54 k-points, 656 bands, k·p interpolation between the k-points, spin-polarised): 16 min on 16 vCPUs (Intel Xeon).", "r²SCAN+rVV10 single point with independent-particle optics (64 atoms, 54 k-points, 1 k-point for the optics, 159 empty bands, spin-polarised): 12 min on 16 vCPUs (Intel Xeon).", "Together these used 9.9 vCPU-hours."]}}